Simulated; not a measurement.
{"formula": "Cd", "space_group": "P6_3/mmc", "property": "sound speeds, the Debye temperature, and rough estimates of the thermal conductivity", "method": {"name": "Christoffel's equation for sound, starting from the crystal as relaxed in PBE+D3", "program": "dft", "run_in": "PBE+D3", "by_quantity": ["Debye temperature, longitudinal speed of sound, transverse speed of sound: PBE+D3, from the elastic constants"], "in_general": "The elastic constants, from strained cells in the ground state's own method, give the speeds and the Debye temperature. Cahill's model gives the conductivity of a glass, and Slack's formula a rough one for the crystal, with no scattering calculated and the anharmonicity guessed from Poisson's ratio. In our test on 51 measured crystals, with r²SCAN's elastic constants, Slack's was typically off by a factor of 2.6, either way. The ground state's own program gives the stresses. Our own scripts fit the elastic constants to them, and apply the published formulas."}, "values": {"longitudinal_sound_speed_of_a_polycrystal_in_km/s": 3.03, "shear_sound_speed_of_a_polycrystal_in_km/s": 1.49, "Debye_mean_of_the_sound_speeds_in_km/s": 1.65, "highest_sound_speed_in_any_direction_in_km/s": 3.38, "lowest_sound_speed_in_any_direction_in_km/s": 1.35, "acoustic_impedance_of_a_polycrystal_in_MRayl": 26.6, "Debye_temperature_from_the_elastic_constants_in_K": 178, "least_lattice_thermal_conductivity_at_300_K_by_Cahill's_model_in_W/(m_K)": 0.42, "lattice_thermal_conductivity_at_300_K_by_Slack's_formula_in_W/(m_K)": null}, "structure": {"cell": {"a": 2.998, "c": 5.461}, "sites": [["Cd", "2c", "1/3", "2/3", 0.25]], "relaxed_in": "PBE+D3", "starting_structure": "a measured one from the Crystallography Open Database"}, "notes_on_the_results": {"notes": ["Sound, from the elastic constants by the DFT code's PBE+D3: in a polycrystal 3.03 km/s lengthwise and 1.49 in shear, from a bulk modulus of 54.5 GPa, a shear modulus of 19.6 GPa and a density of 8.79 g/cm³. Its acoustic impedance is 26.6 MRayl.", "The three waves' speeds in km/s are 3.38, 1.73 and 1.39 along a; 2.51, 1.39 and 1.39 along c. Over all directions they range from 1.35 to 3.38.", "Debye temperature: 178 K, from a mean speed of 1.65 km/s, which is over the single crystal's directions and weights the slowest waves most.", "Cahill's model gives 0.42 W/(m K) at 300 K for the conductivity that its lattice would have as a glass, which is roughly the least that it could have.", "In PBE+D3 it is a metal, whose electrons carry and scatter heat, so Slack's estimate is left out."]}, "run_times": {"this_calculation": ["PBE+D3 relaxation in a fixed cell for the elastic constants, 2 runs (2 atoms, 10,935 k-points, 1 step): 8 to 9 s each on 4 vCPUs (AMD EPYC).", "PBE+D3 relaxation in a fixed cell for the elastic constants, 2 runs (2 atoms, 10,935 k-points, 4 steps): 18 to 28 s each on 16 vCPUs (AMD EPYC).", "Together these used 13 vCPU-minutes."]}}